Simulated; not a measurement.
{"formula": "Sr2Hf3S8", "space_group": "C2/m", "property": "band gap", "method": {"name": "HSE06, without phonons or spin–orbit coupling, but for the values that name the coupling", "program": "dft", "known_error": "In our tests on 150 semiconductors to which it gave 1 to 4 eV, HSE06 missed the measured gap by 0.3 eV on average, and was up to about 1 eV too narrow in ionic ones."}, "notes": ["HSE06's band edges were sought on its k-mesh, at points where the ground state's bands lie at or near their edges, and where its own levels pointed to a narrower gap. So a place that symmetry doesn't fix is usually taken from those bands, and is only rough.", "The change that spin–orbit coupling makes to the gap is from HSE06 made self-consistent with it.", "Coordinates of k are in the reciprocal axes of the conventional cell."], "values": {"band_gap_eV": 2.59, "gap_type": "indirect", "valence_top_at": "near k = (1, 0.18, 0)", "conduction_bottom_at": "near k = (0.01, 0.12, −0.5)", "least_direct_gap_eV": 2.69, "least_direct_gap_at": "Γ", "band_gap_with_spin_orbit_eV": 2.57, "least_direct_gap_with_spin_orbit_eV": 2.65}, "structure": {"cell": {"a": 14.247, "b": 7.526, "c": 6.453, "beta": 108.59}, "sites": [["Sr", "4i", 0.2624, 0, 0.8335], ["Hf", "2a", 0, 0, 0], ["Hf", "4h", 0, 0.2627, 0.5], ["S", "4i", 0.1033, 0, 0.402], ["S", "4i", 0.3878, 0, 0.5468], ["S", "8j", 0.1049, 0.2332, 0.8981]], "relaxed_in": "r²SCAN+rVV10", "starting_structure": "a calculated one from the Alexandria database"}, "ground_state": {"method": "r²SCAN+rVV10", "program": "dft", "energy_above_hull_meV_per_atom": 33, "band_gap_eV": 2.01, "band_gap_with_spin_orbit_eV": 2.01, "magnetic_order": "none"}, "run_times": {"this_property": ["HSE06 single point with band energies, 2 runs (13 atoms): 15 s (16 k-points, bands at 2 k-points) and 39 s (30 k-points, bands at 9 k-points) on 16 vCPUs (AMD EPYC).", "HSE06+SOC single point with band energies (13 atoms, 16 k-points, bands at 2 k-points): 82 s on 32 vCPUs (AMD EPYC).", "Together these used 58 vCPU-minutes."]}}